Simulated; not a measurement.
{"formula": "NbO2", "space_group": "P4_2/mnm", "property": "band gap", "method": {"name": "HSE06, without phonons or spin–orbit coupling", "program": "dft", "known_error": "In our tests HSE06 closed several narrow gaps, of up to 0.3 eV, and an optical one of 0.75 eV. A zero can also be false where the real crystal has a lower symmetry."}, "notes": ["The calculation keeps the crystal's symmetry, so it could miss a gap that needs orbitals or charges to order, or atoms to pair.", "The remaining notes are on the crystal's structure and ground state.", "A real form can lie above another if it is made at high pressure or temperature. DFT can also misrank two forms, as r²SCAN puts rutile above anatase, and hcp Co above bcc."], "structure": {"cell": {"a": 4.94, "c": 2.895}, "sites": [["Nb", "2a", 0, 0, 0], ["O", "4f", 0.2873, 0.2873, 0]], "relaxed_in": "r²SCAN", "starting_structure": "a calculated one from the Materials Project"}, "values": {"band_gap_eV": 0.0}, "measured": ["Measured on NbO2 (I41/a): band gap 0.88 eV."], "ground_state": {"method": "r²SCAN", "program": "dft", "energy_above_hull_meV_per_atom": 51, "band_gap_eV": 0.0, "magnetic_order": "none"}, "notes_on_the_results": {"notes": ["The remaining notes are on the crystal's structure and ground state.", "The crystal lies 51 meV per atom above another structure of this formula, one from the Materials Project in space group I4_1/a."]}, "run_times": {"this_property": ["HSE06 single point with band energies (6 atoms, 250 k-points, bands at 7 k-points): 28 s on 16 vCPUs (AMD EPYC).", "HSE06 single point (6 atoms, 250 k-points): 10 s on 16 vCPUs (AMD EPYC).", "Together these used 10 vCPU-minutes."]}}